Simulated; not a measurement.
{"formula": "Sc2Zn3Al3", "space_group": "Pmmm", "property": "relaxed structure and formation energy", "method": {"name": "r²SCAN", "program": "dft", "known_error": "On alloys and other crystals with few anions or none in our tests, it missed measured formation enthalpies by 0.05 eV per atom and volumes by 1.5% on average. Its competing phases and elements may have used one too. Put on one zero, their energies agreed within 0.13 meV per atom in nine of ten, but about one magnetic run in fifty ended in another state."}, "notes": ["A learned potential took the relaxation's first steps, and DFT finished it. No distortion of lower symmetry was looked for, except any that an order of spins or orbitals brings, so the crystal may be unstable against one.", "The hull is built from a list of measured and predicted phases of these elements, in the same method. Most of those were relaxed by a learned potential and then loosely by DFT, which in a few left the potential's cell as it was.", "In our tests the cohesive energies of 22 transition metals missed by 0.4 eV per atom on average, and a compound carries its elements' errors in proportion.", "The states at the Fermi level are averaged over about 0.1 eV.", "A label such as Zn1 counts that element's sites, in the structure's order.", "The formation energy is relative to hcp Sc (ferromagnetic in r²SCAN, unlike the real metal; the moments lower it by about 40 meV per atom), hcp Zn and fcc Al.", "Our list of phases has no other structure of this formula, so none was compared."], "structure": {"cell": {"a": 4.063, "b": 4.048, "c": 8.109}, "sites": [["Sc", "2q", 0, 0, 0.2491], ["Zn", "1e", 0, 0.5, 0], ["Zn", "2t", 0.5, 0.5, 0.2498], ["Al", "1b", 0.5, 0, 0], ["Al", "1d", 0.5, 0, 0.5], ["Al", "1g", 0, 0.5, 0.5]], "relaxed_in": "r²SCAN", "before_relaxation": {"source": "a calculated one from the Alexandria database", "space_group": "Pmmm", "cell": {"a": 4.075, "b": 4.102, "c": 8.136}, "sites": [["Sc", "2q", 0, 0, 0.2498], ["Zn", "1e", 0, 0.5, 0], ["Zn", "2t", 0.5, 0.5, 0.2499], ["Al", "1b", 0.5, 0, 0], ["Al", "1d", 0.5, 0, 0.5], ["Al", "1g", 0, 0.5, 0.5]]}}, "values": {"formation_energy_eV_per_atom": -0.399, "energy_above_hull_meV_per_atom": 27, "cohesive_energy_eV_per_atom": 3.3, "band_gap_eV": 0.0, "states_at_fermi_level_per_eV_per_atom": 0.42, "unenhanced_sommerfeld_coefficient_mJ_per_K2_per_mol_of_atoms": 0.99, "density_g_per_cm3": 4.57, "volume_Å3_per_atom": 16.67, "magnetic_order": "none", "dimensions_of_bonding": 3, "is_polar": false, "nearest_neighbours_Å": {"Sc–Zn": 2.86, "Zn–Al": 2.86, "Al–Al": 2.87}, "neighbours": {"Sc": "6 Zn (2 at 2.86 and 4 at 2.87 Å) and 6 Al at 2.87 Å [cuboctahedron]", "Zn1": "4 Sc at 2.86 Å, 4 Al at 2.87 Å and 4 Zn at 2.87 Å [cuboctahedron]", "Zn2": "6 Al (2 at 2.86 and 4 at 2.87 Å), 4 Sc at 2.87 Å and 2 Zn at 2.87 Å [cuboctahedron]", "Al1": "8 Zn (4 at 2.86 and 4 at 2.87 Å) and 4 Sc at 2.87 Å [cuboctahedron]", "Al2": "4 Zn at 2.87 Å, 4 Al at 2.87 Å and 4 Sc at 2.87 Å [cuboctahedron]", "Al3": "4 Al at 2.87 Å, 4 Sc at 2.87 Å and 4 Zn at 2.87 Å [cuboctahedron]"}, "lowest_mixture_of_other_formulas": [{"formula": "Sc2ZnAl5", "space_group": "Pbam", "share_of_atoms": 0.6, "formation_energy_eV_per_atom": -0.47, "structure_is_by_analogy": true}, {"formula": "ScZn3", "space_group": "Pnma", "share_of_atoms": 0.4, "formation_energy_eV_per_atom": -0.359, "structure_is_by_analogy": true}], "energy_above_that_mixture_meV_per_atom": 27}, "notes_on_the_results": {"notes": ["The relaxed crystal is itself among the listed phases, one from Alexandria.", "No lower state came from starting with parallel or opposed spins."]}, "run_times": {"relaxation_and_ground_state": ["The learned potential PET-MAD, first guess at the structure, which DFT may not use (8 atoms): 15 s on 4 vCPUs (AMD EPYC).", "r²SCAN single point, 10 runs: from 9 s (8 atoms, 216 k-points, light settings) to 22 s (8 atoms, 216 k-points, spin-polarised, light settings) on 4 vCPUs (AMD EPYC), summing to 2.4 min.", "r²SCAN single point, 3 runs (16 atoms, spin-polarised, light settings): from 8 s (147 k-points) to 11 s (144 k-points) on 16 vCPUs (AMD EPYC), summing to 29 s.", "r²SCAN relaxation, 2 runs (8 atoms): 7 s (294 k-points, 5 steps) and 12 s (648 k-points, 4 steps) on 16 vCPUs (AMD EPYC).", "r²SCAN single point with band energies (8 atoms, 320 k-points, bands at 290 k-points): 9 s on 16 vCPUs (AMD EPYC).", "Together these used 26 vCPU-minutes."]}}